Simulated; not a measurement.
{"formula": "Au3GaSb", "space_group": "P2_1/m", "property": "Bader charges", "method": {"name": "r²SCAN, with Bader's analysis of the density", "program": "our DFT code", "known_error": "In our tests on over 100 crystals, our DFT code's and VASP's mean charges of an element differed by 0.01 e in the median, and by about 0.3 e at most, in perchlorates, where our DFT code's match a calculation with all the electrons."}, "notes": ["Sites are numbered by element in the order of the structure's list, and are given only where an element's atoms differ by 0.05 e or more.", "A Bader charge is not an oxidation state: in a salt it's usually smaller, and in an alloy it also counts how the atoms share the space.", "Our own script averages the atoms' charges, and gives any maximum of the density on a bond between two like atoms of a non-metal or metalloid to those atoms.", "Electrons between the atoms, as in an electride, count as an atom's unless the density has a maximum there.", "The values leave out spin–orbit coupling."], "caution": "The crystal's structure or ground state is in some doubt; see the notes after the results.", "structure": {"cell": {"a": 4.068, "b": 4.406, "c": 13.236, "beta": 102.17}, "sites": [["Au", "2e", 0.0781, 0.25, 0.444], ["Au", "2e", 0.3579, 0.25, 0.9466], ["Au", "2e", 0.458, 0.25, 0.2938], ["Ga", "2e", 0.5975, 0.25, 0.597], ["Sb", "2e", 0.8473, 0.25, 0.1572]], "relaxed_in": "r²SCAN", "starting_structure": "a calculated one from the Alexandria database"}, "values": {"mean_charges_e": {"Au": -0.44, "Ga": 0.7, "Sb": 0.63}, "charges_of_unlike_sites_e": {"Au1": -0.47, "Au2": -0.35, "Au3": -0.51}, "mean_basin_volumes_Å3": {"Au": 24.8, "Ga": 16.3, "Sb": 25.2}}, "ground_state": {"method": "r²SCAN", "program": "our DFT code", "energy_above_hull_meV_per_atom": 79, "magnetic_order": "none"}, "notes_on_the_results": {"notes": ["The remaining notes are on the crystal's structure and ground state.", "The crystal's relaxation moved far from the starting structure.", "Started from a learned potential's guess instead, DFT relaxes the crystal into another form, with space group P2_1/m and 21.14 Å³ per atom, which is 7 meV per atom lower, and which the energy above the hull doesn't count."]}, "run_times": {"this_property": ["Our DFT code, r²SCAN single point with Bader charges (10 atoms, 384 k-points): 14 s on 16 vCPUs (AMD EPYC)."]}}